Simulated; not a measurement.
{"material": "amorphous Mg₀.₆Ta₀.₄O₁.₆ on GaN", "family": "amorphous insulators on GaN and silicon carbide", "design": {"channel": "GaN", "host": "Mg", "guest": "Ta", "share": 0.4, "nitrogen": 0}, "what": "one periodic stack of amorphous Mg₀.₆Ta₀.₄O₁.₆ and GaN(0001), with two interfaces", "formula": "Ga120Mg27Ta18H18N120O81", "method": "Quenched from the melt with the learned potential PET-MAD, and partly relaxed in r²SCAN with the channel's inner planes held. The barriers use this stack's line-up, HSE06 edges for the channel, and dielectric-dependent PBE0 edges for the vibrating glass. The channel is two mirrored halves, whose backs are capped with hydrogen and face each other across a gap.", "check_against_measurements": {"summary": "Barriers for holes were compared with 18 photoemission values from three groups, mostly of simple oxides on GaN. A change of insulator within one group's values was 0.63 eV off, against 1.03 eV for predicting no change, but among the metal oxides alone it was hardly better than predicting no change. Barriers for electrons failed the same check (1.6 eV off, no better than no change), and oxynitrides, the interface's own dipole and the other properties are unchecked.", "properties": {"barrier for holes": {"bar": "missed, with an error in a change of 0.63 eV, where 0.5 was allowed and predicting no change gives 1.03", "least_change_taken_as_resolved": "0.65 eV"}}, "failed": {"barrier for electrons": "an error in a change of 1.63 eV, against a bar of 0.50 and 1.60 for predicting no change"}}, "known_limit": "Against 12 measured cases on GaN and SiC, ten of this method's conduction edges were within about 0.8 eV, as often high as low. MgO's was about 3 eV too low, and that of an oxide of Al and Ti 1.5 eV too high. So a change in the barrier for electrons between insulators was no better than predicting none.", "caveats": ["By our own rule, a cell is partly crystallised if its cations' strongest Bragg peak is over half a perfect crystal's. Glassy ones have 0.15 to 0.4 of it, and some lie between.", "The hybrid's gaps of these glasses can miss those of real films by about 2 eV either way. Silica's is 9.9 eV against a measured 8.9 (Afanas'ev and Stesmans, 2000), and MgO's barriers on GaN are 2.3 eV for holes and 0.1 for electrons, against a measured 1.2 and 2.8 (Supardan and colleagues, 2019)."], "why_null": "On GaN, this method put the conduction edge about 3 eV too low for MgO, and 1.5 eV too high for an oxide of Al and Ti, so it gives no barrier for electrons for insulators like those.", "against_photoemission": "This very pair wasn't compared. In the check's MgO on GaN, the insulator's conduction edge over the channel's valence edge is 2.91 eV below one group's measured value, and the barrier for holes is 1.12 eV above one group's measured value. This design may miss by another amount.", "quench_ps": 14.1, "partly_crystallised": false, "strongest_bragg_peak_of_the_cations": 0.399, "barriers_ev": {"electrons": null, "holes": 1.776}, "r2scan_gap_at_one_k_point_ev": 2.398, "largest_force_left_ev_angstrom": 0.108, "structure_from_learned_potential": {"lattice_angstrom": [[9.567, 5.524, 0.0], [-9.567, 5.524, 0.0], [0.0, 0.0, 45.993]], "sites_fractional": [["Ga", 0.0031, 0.498, 0.6074], ["Ga", 0.1683, 0.8355, 0.6078], ["Ga", 0.004, 0.0029, 0.6113], ["Ga", 0.1717, 0.3335, 0.6107], ["Ga", 0.3369, 0.6645, 0.6077], ["Ga", 0.3408, 0.1701, 0.6109], ["Ga", 0.5047, 0.5017, 0.6115], ["Ga", 0.6732, 0.8373, 0.6108], ["Ga", 0.5042, 0.0018, 0.6091], ["Ga", 0.6717, 0.3371, 0.6098], ["Ga", 0.8354, 0.6672, 0.6106], ["Ga", 0.839, 0.1674, 0.6101], ["N", 0.17, 0.6677, 0.5956], ["N", 0.3373, 0.0015, 0.5957], ["N", 0.1708, 0.166, 0.5965], ["N", 0.3382, 0.4998, 0.5959], ["N", 0.5049, 0.8342, 0.5962], ["N", 0.5056, 0.337, 0.5959], ["N", 0.6703, 0.6692, 0.5969], ["N", 0.838, 0.0012, 0.5959], ["N", 0.6712, 0.1685, 0.597], ["N", 0.8378, 0.5033, 0.5954], ["N", 0.0009, 0.8347, 0.5966], ["N", 0.0043, 0.3322, 0.5954], ["Ga", 0.167, 0.6667, 0.553], ["Ga", 0.3341, 0.0011, 0.5534], ["Ga", 0.1671, 0.1663, 0.5541], ["Ga", 0.334, 0.499, 0.5536], ["Ga", 0.5014, 0.8337, 0.5535], ["Ga", 0.5004, 0.334, 0.5538], ["Ga", 0.6668, 0.6667, 0.5542], ["Ga", 0.8342, 0.0, 0.5537], ["Ga", 0.6677, 0.1674, 0.5538], ["Ga", 0.8334, 0.5006, 0.5533], ["Ga", 0.9993, 0.8337, 0.5537], ["Ga", 0.0007, 0.3325, 0.5533], ["N", 0.0, 0.5, 0.5397], ["N", 0.1667, 0.8333, 0.5397], ["N", 0.0, 0.0, 0.5397], ["N", 0.1667, 0.3333, 0.5397], ["N", 0.3333, 0.6667, 0.5397], ["N", 0.3333, 0.1667, 0.5397], ["N", 0.5, 0.5, 0.5397], ["N", 0.6667, 0.8333, 0.5397], ["N", 0.5, 0.0, 0.5397], ["N", 0.6667, 0.3333, 0.5397], ["N", 0.8333, 0.6667, 0.5397], ["N", 0.8333, 0.1667, 0.5397], ["Ga", 0.0, 0.5, 0.4971], ["Ga", 0.1667, 0.8333, 0.4971], ["Ga", 0.0, 0.0, 0.4971], ["Ga", 0.1667, 0.3333, 0.4971], ["Ga", 0.3333, 0.6667, 0.4971], ["Ga", 0.3333, 0.1667, 0.4971], ["Ga", 0.5, 0.5, 0.4971], ["Ga", 0.6667, 0.8333, 0.4971], ["Ga", 0.5, 0.0, 0.4971], ["Ga", 0.6667, 0.3333, 0.4971], ["Ga", 0.8333, 0.6667, 0.4971], ["Ga", 0.8333, 0.1667, 0.4971], ["N", 0.1667, 0.6667, 0.4832], ["N", 0.3333, 1.0, 0.4832], ["N", 0.1667, 0.1667, 0.4832], ["N", 0.3333, 0.5, 0.4832], ["N", 0.5, 0.8333, 0.4832], ["N", 0.5, 0.3333, 0.4832], ["N", 0.6667, 0.6667, 0.4832], ["N", 0.8333, 1.0, 0.4832], ["N", 0.6667, 0.1667, 0.4832], ["N", 0.8333, 0.5, 0.4832], ["N", 0.0, 0.8333, 0.4832], ["N", 1.0, 0.3333, 0.4832], ["Ga", 0.1667, 0.6667, 0.4406], ["Ga", 0.3333, 1.0, 0.4406], ["Ga", 0.1667, 0.1667, 0.4406], ["Ga", 0.3333, 0.5, 0.4406], ["Ga", 0.5, 0.8333, 0.4406], ["Ga", 0.5, 0.3333, 0.4406], ["Ga", 0.6667, 0.6667, 0.4406], ["Ga", 0.8333, 1.0, 0.4406], ["Ga", 0.6667, 0.1667, 0.4406], ["Ga", 0.8333, 0.5, 0.4406], ["Ga", 0.0, 0.8333, 0.4406], ["Ga", 1.0, 0.3333, 0.4406], ["N", 0.0, 0.5, 0.4267], ["N", 0.1667, 0.8333, 0.4267], ["N", 0.0, 0.0, 0.4267], ["N", 0.1667, 0.3333, 0.4267], ["N", 0.3333, 0.6667, 0.4267], ["N", 0.3333, 0.1667, 0.4267], ["N", 0.5, 0.5, 0.4267], ["N", 0.6667, 0.8333, 0.4267], ["N", 0.5, 0.0, 0.4267], ["N", 0.6667, 0.3333, 0.4267], ["N", 0.8333, 0.6667, 0.4267], ["N", 0.8333, 0.1667, 0.4267], ["Ga", 0.0, 0.5, 0.3842], ["Ga", 0.1667, 0.8333, 0.3842], ["Ga", 0.0, 0.0, 0.3842], ["Ga", 0.1667, 0.3333, 0.3842], ["Ga", 0.3333, 0.6667, 0.3842], ["Ga", 0.3333, 0.1667, 0.3842], ["Ga", 0.5, 0.5, 0.3842], ["Ga", 0.6667, 0.8333, 0.3842], ["Ga", 0.5, 0.0, 0.3842], ["Ga", 0.6667, 0.3333, 0.3842], ["Ga", 0.8333, 0.6667, 0.3842], ["Ga", 0.8333, 0.1667, 0.3842], ["N", 0.1667, 0.6667, 0.3702], ["N", 0.3333, 1.0, 0.3702], ["N", 0.1667, 0.1667, 0.3702], ["N", 0.3333, 0.5, 0.3702], ["N", 0.5, 0.8333, 0.3702], ["N", 0.5, 0.3333, 0.3702], ["N", 0.6667, 0.6667, 0.3702], ["N", 0.8333, 1.0, 0.3702], ["N", 0.6667, 0.1667, 0.3702], ["N", 0.8333, 0.5, 0.3702], ["N", 0.0, 0.8333, 0.3702], ["N", 1.0, 0.3333, 0.3702], ["H", 0.3333, 1.0, 0.3481], ["H", 0.1667, 0.1667, 0.3481], ["H", 0.3333, 0.5, 0.3481], ["H", 0.5, 0.8333, 0.3481], ["H", 0.6667, 0.6667, 0.3481], ["H", 0.6667, 0.1667, 0.3481], ["H", 0.8333, 0.5, 0.3481], ["H", 0.0, 0.8333, 0.3481], ["H", 1.0, 0.3333, 0.3481], ["Ga", 0.999, 0.4968, 0.0001], ["Ga", 0.165, 0.8298, 0.9982], ["Ga", 0.0, 0.9996, 0.0003], ["Ga", 0.1639, 0.3289, 0.9999], ["Ga", 0.3297, 0.6615, 0.0002], ["Ga", 0.3325, 0.1648, 0.0001], ["Ga", 0.5009, 0.4986, 0.0017], ["Ga", 0.6658, 0.8311, 0.002], ["Ga", 0.4999, 0.997, 0.9988], ["Ga", 0.6651, 0.3276, 0.9996], ["Ga", 0.8318, 0.6641, 0.9997], ["Ga", 0.8319, 0.1634, 0.0006], ["N", 0.1656, 0.6661, 0.0143], ["N", 0.333, 0.9974, 0.0128], ["N", 0.1662, 0.1644, 0.0142], ["N", 0.3307, 0.4948, 0.0141], ["N", 0.4978, 0.8304, 0.0138], ["N", 0.4996, 0.3301, 0.0137], ["N", 0.667, 0.6656, 0.0149], ["N", 0.8332, 0.9978, 0.0145], ["N", 0.6651, 0.1616, 0.0142], ["N", 0.83, 0.4964, 0.0133], ["N", 0.9997, 0.8321, 0.0131], ["N", 0.9984, 0.3283, 0.0144], ["Ga", 0.1666, 0.667, 0.0562], ["Ga", 0.3332, 0.9991, 0.0557], ["Ga", 0.1667, 0.1667, 0.0565], ["Ga", 0.3326, 0.4994, 0.0564], ["Ga", 0.4994, 0.8332, 0.0563], ["Ga", 0.5001, 0.3326, 0.0563], ["Ga", 0.6672, 0.6667, 0.0569], ["Ga", 0.8338, 0.0002, 0.0567], ["Ga", 0.6664, 0.1657, 0.0564], ["Ga", 0.8329, 0.4994, 0.056], ["Ga", 0.0004, 0.8332, 0.0559], ["Ga", 0.0, 0.3328, 0.0565], ["N", 0.0, 0.5, 0.0704], ["N", 0.1667, 0.8333, 0.0704], ["N", 0.0, 0.0, 0.0704], ["N", 0.1667, 0.3333, 0.0704], ["N", 0.3333, 0.6667, 0.0704], ["N", 0.3333, 0.1667, 0.0704], ["N", 0.5, 0.5, 0.0704], ["N", 0.6667, 0.8333, 0.0704], ["N", 0.5, 0.0, 0.0704], ["N", 0.6667, 0.3333, 0.0704], ["N", 0.8333, 0.6667, 0.0704], ["N", 0.8333, 0.1667, 0.0704], ["Ga", 0.0, 0.5, 0.1129], ["Ga", 0.1667, 0.8333, 0.1129], ["Ga", 0.0, 0.0, 0.1129], ["Ga", 0.1667, 0.3333, 0.1129], ["Ga", 0.3333, 0.6667, 0.1129], ["Ga", 0.3333, 0.1667, 0.1129], ["Ga", 0.5, 0.5, 0.1129], ["Ga", 0.6667, 0.8333, 0.1129], ["Ga", 0.5, 0.0, 0.1129], ["Ga", 0.6667, 0.3333, 0.1129], ["Ga", 0.8333, 0.6667, 0.1129], ["Ga", 0.8333, 0.1667, 0.1129], ["N", 0.1667, 0.6667, 0.1269], ["N", 0.3333, 1.0, 0.1269], ["N", 0.1667, 0.1667, 0.1269], ["N", 0.3333, 0.5, 0.1269], ["N", 0.5, 0.8333, 0.1269], ["N", 0.5, 0.3333, 0.1269], ["N", 0.6667, 0.6667, 0.1269], ["N", 0.8333, 1.0, 0.1269], ["N", 0.6667, 0.1667, 0.1269], ["N", 0.8333, 0.5, 0.1269], ["N", 0.0, 0.8333, 0.1269], ["N", 1.0, 0.3333, 0.1269], ["Ga", 0.1667, 0.6667, 0.1694], ["Ga", 0.3333, 1.0, 0.1694], ["Ga", 0.1667, 0.1667, 0.1694], ["Ga", 0.3333, 0.5, 0.1694], ["Ga", 0.5, 0.8333, 0.1694], ["Ga", 0.5, 0.3333, 0.1694], ["Ga", 0.6667, 0.6667, 0.1694], ["Ga", 0.8333, 1.0, 0.1694], ["Ga", 0.6667, 0.1667, 0.1694], ["Ga", 0.8333, 0.5, 0.1694], ["Ga", 0.0, 0.8333, 0.1694], ["Ga", 1.0, 0.3333, 0.1694], ["N", 0.0, 0.5, 0.1833], ["N", 0.1667, 0.8333, 0.1833], ["N", 0.0, 0.0, 0.1833], ["N", 0.1667, 0.3333, 0.1833], ["N", 0.3333, 0.6667, 0.1833], ["N", 0.3333, 0.1667, 0.1833], ["N", 0.5, 0.5, 0.1833], ["N", 0.6667, 0.8333, 0.1833], ["N", 0.5, 0.0, 0.1833], ["N", 0.6667, 0.3333, 0.1833], ["N", 0.8333, 0.6667, 0.1833], ["N", 0.8333, 0.1667, 0.1833], ["Ga", 0.0, 0.5, 0.2259], ["Ga", 0.1667, 0.8333, 0.2259], ["Ga", 0.0, 0.0, 0.2259], ["Ga", 0.1667, 0.3333, 0.2259], ["Ga", 0.3333, 0.6667, 0.2259], ["Ga", 0.3333, 0.1667, 0.2259], ["Ga", 0.5, 0.5, 0.2259], ["Ga", 0.6667, 0.8333, 0.2259], ["Ga", 0.5, 0.0, 0.2259], ["Ga", 0.6667, 0.3333, 0.2259], ["Ga", 0.8333, 0.6667, 0.2259], ["Ga", 0.8333, 0.1667, 0.2259], ["N", 0.1667, 0.6667, 0.2398], ["N", 0.3333, 1.0, 0.2398], ["N", 0.1667, 0.1667, 0.2398], ["N", 0.3333, 0.5, 0.2398], ["N", 0.5, 0.8333, 0.2398], ["N", 0.5, 0.3333, 0.2398], ["N", 0.6667, 0.6667, 0.2398], ["N", 0.8333, 1.0, 0.2398], ["N", 0.6667, 0.1667, 0.2398], ["N", 0.8333, 0.5, 0.2398], ["N", 0.0, 0.8333, 0.2398], ["N", 1.0, 0.3333, 0.2398], ["H", 0.3333, 1.0, 0.262], ["H", 0.1667, 0.1667, 0.262], ["H", 0.3333, 0.5, 0.262], ["H", 0.5, 0.8333, 0.262], ["H", 0.6667, 0.6667, 0.262], ["H", 0.6667, 0.1667, 0.262], ["H", 0.8333, 0.5, 0.262], ["H", 0.0, 0.8333, 0.262], ["H", 1.0, 0.3333, 0.262], ["O", 0.5068, 0.6556, 0.9168], ["O", 0.3392, 0.801, 0.704], ["Mg", 0.9955, 0.8039, 0.9329], ["O", 0.3306, 0.6696, 0.6492], ["Mg", 0.1596, 0.649, 0.941], ["O", 0.644, 0.2794, 0.9607], ["O", 0.7143, 0.0036, 0.7058], ["Mg", 0.4765, 0.0536, 0.8657], ["O", 0.122, 0.4918, 0.9089], ["O", 0.8312, 0.0394, 0.7644], ["Ta", 0.1883, 0.3324, 0.7259], ["O", 0.2462, 0.6255, 0.7535], ["O", 0.0573, 0.9143, 0.8198], ["Mg", 0.5048, 0.6603, 0.8261], ["Ta", 0.3076, 0.7747, 0.7778], ["Mg", 0.8448, 0.1886, 0.7315], ["O", 0.6839, 0.5192, 0.7573], ["O", 0.5933, 0.5397, 0.8437], ["O", 0.1668, 0.1727, 0.8622], ["Mg", 0.9776, 0.5793, 0.8281], ["O", 0.009, 0.0043, 0.6523], ["Mg", 0.4877, 0.8123, 0.9376], ["O", 0.6655, 0.1618, 0.8546], ["O", 0.8482, 0.6477, 0.8097], ["O", 0.9962, 0.0187, 0.9595], ["O", 0.4851, 0.9754, 0.6498], ["O", 0.3889, 0.8546, 0.8568], ["Mg", 0.1338, 0.621, 0.7172], ["O", 0.0345, 0.3199, 0.7541], ["O", 0.6977, 0.8352, 0.8137], ["O", 0.9934, 0.1427, 0.9118], ["O", 0.2133, 0.8646, 0.7592], ["O", 0.4443, 0.7701, 0.8024], ["O", 0.1793, 0.3397, 0.6501], ["Mg", 0.0501, 0.4825, 0.7744], ["O", 0.1312, 0.1509, 0.7466], ["O", 0.6971, 0.4782, 0.6994], ["O", 0.3053, 0.3155, 0.6976], ["O", 0.1718, 0.4698, 0.7018], ["O", 0.8431, 0.4383, 0.8559], ["Ta", 0.8385, 0.0085, 0.6765], ["O", 0.9932, 0.881, 0.7542], ["Mg", 0.011, 0.8372, 0.6762], ["Mg", 0.0187, 0.3364, 0.6711], ["O", 0.3567, 0.1864, 0.6499], ["O", 0.0073, 0.6615, 0.6926], ["O", 0.5147, 0.5159, 0.962], ["Mg", 0.384, 0.3052, 0.7757], ["O", 0.9455, 0.289, 0.8683], ["Ta", 0.8222, 0.2538, 0.833], ["O", 0.5021, 0.9909, 0.9579], ["Mg", 0.3222, 0.9755, 0.9341], ["O", 0.3187, 0.7853, 0.913], ["Mg", 0.6693, 0.6801, 0.6752], ["Mg", 0.0205, 0.1699, 0.7822], ["O", 0.166, 0.3182, 0.9588], ["Mg", 0.9992, 0.3303, 0.9403], ["Ta", 0.2931, 0.6932, 0.876], ["Ta", 0.6511, 0.9285, 0.7852], ["O", 0.9427, 0.1625, 0.8249], ["O", 0.3314, 0.6534, 0.9605], ["Mg", 0.5344, 0.5894, 0.7454], ["O", 0.3413, 0.424, 0.7503], ["Mg", 0.4805, 0.5031, 0.8831], ["O", 0.7105, 0.2652, 0.747], ["Ta", 0.1916, 0.1718, 0.9323], ["O", 0.2173, 0.2092, 0.8008], ["Mg", 0.3516, 0.511, 0.675], ["Ta", 0.9536, 0.4797, 0.8911], ["Ta", 0.7774, 0.4479, 0.7349], ["Ta", 0.1856, 0.0115, 0.7406], ["Mg", 0.5328, 0.8259, 0.7184], ["O", 0.6857, 0.1066, 0.8008], ["O", 0.8565, 0.1567, 0.65], ["O", 0.6415, 0.5157, 0.9067], ["Ta", 0.8596, 0.505, 0.6716], ["O", 0.1741, 0.8336, 0.6491], ["O", 0.1087, 0.6147, 0.8611], ["O", 0.9742, 0.6347, 0.9101], ["O", 0.1354, 0.6795, 0.7999], ["Ta", 0.653, 0.1649, 0.9324], ["O", 0.8232, 0.3168, 0.9152], ["Mg", 0.8325, 0.8903, 0.7389], ["O", 0.9918, 0.1758, 0.6993], ["O", 0.6761, 0.8436, 0.9611], ["Ta", 0.3281, 0.8257, 0.6648], ["O", 0.6863, 0.0059, 0.9161], ["O", 0.3835, 0.5959, 0.8621], ["O", 0.875, 0.9494, 0.8631], ["O", 0.6868, 0.3663, 0.6495], ["O", 0.1736, 0.9925, 0.7009], ["O", 0.4924, 0.9402, 0.7626], ["O", 0.4978, 0.1114, 0.9084], ["O", 0.8217, 0.8267, 0.9179], ["Ta", 0.6597, 0.6367, 0.9344], ["O", 0.5156, 0.6468, 0.7034], ["Mg", 0.1898, 0.167, 0.6691], ["O", 0.9833, 0.4738, 0.6475], ["Mg", 0.0102, 0.7449, 0.7779], ["O", 0.8284, 0.1518, 0.9595], ["O", 0.164, 0.0062, 0.9149], ["O", 0.5136, 0.5146, 0.6517], ["O", 0.8203, 0.6723, 0.9598], ["O", 0.517, 0.5485, 0.7914], ["Mg", 0.3394, 0.4942, 0.9407], ["Mg", 0.5497, 0.1497, 0.774], ["Mg", 0.512, 0.3473, 0.6692], ["O", 0.8481, 0.8532, 0.6968], ["O", 0.8423, 0.6636, 0.6517], ["O", 0.3632, 0.0856, 0.8371], ["O", 0.3719, 0.1407, 0.7553], ["O", 0.7019, 0.856, 0.651], ["O", 0.91, 0.4017, 0.8048], ["O", 0.6303, 0.7961, 0.7529], ["Mg", 0.8565, 0.8251, 0.83], ["O", 0.962, 0.5664, 0.7496], ["O", 0.1596, 0.822, 0.9579], ["Ta", 0.8251, 0.9829, 0.9356], ["O", 0.8722, 0.3826, 0.701], ["Ta", 0.2046, 0.0878, 0.83], ["Ta", 0.9827, 0.1356, 0.8673], ["Ta", 0.646, 0.5062, 0.8071], ["O", 0.0147, 0.4879, 0.9619], ["O", 0.3147, 0.3337, 0.9117], ["O", 0.3095, 0.1538, 0.9598], ["O", 0.5586, 0.3166, 0.7987]]}, "structure_after_r2scan": {"lattice_angstrom": [[9.567, 5.524, 0.0], [-9.567, 5.524, 0.0], [0.0, 0.0, 45.993]], "sites_fractional": [["Ga", 1.0, 0.5009, 0.6076], ["Ga", 0.1655, 0.8384, 0.6078], ["Ga", 0.0013, 0.0059, 0.6116], ["Ga", 0.169, 0.3366, 0.6106], ["Ga", 0.3342, 0.6678, 0.608], ["Ga", 0.3382, 0.173, 0.6112], ["Ga", 0.5021, 0.5049, 0.6116], ["Ga", 0.6709, 0.8401, 0.6107], ["Ga", 0.5019, 0.0043, 0.6093], ["Ga", 0.669, 0.3401, 0.61], ["Ga", 0.8328, 0.6701, 0.6106], ["Ga", 0.8364, 0.1697, 0.6098], ["N", 0.1674, 0.6702, 0.5956], ["N", 0.3353, 0.0044, 0.5959], ["N", 0.1684, 0.1689, 0.5966], ["N", 0.3359, 0.5032, 0.596], ["N", 0.5027, 0.8368, 0.5963], ["N", 0.5032, 0.3398, 0.596], ["N", 0.668, 0.6718, 0.5968], ["N", 0.836, 0.0037, 0.5958], ["N", 0.6687, 0.1712, 0.597], ["N", 0.8353, 0.506, 0.5954], ["N", 0.9986, 0.8377, 0.5966], ["N", 0.0018, 0.3354, 0.5954], ["Ga", 0.1667, 0.667, 0.5531], ["Ga", 0.334, 0.0016, 0.5535], ["Ga", 0.1668, 0.1667, 0.5543], ["Ga", 0.3338, 0.4996, 0.5537], ["Ga", 0.5011, 0.834, 0.5536], ["Ga", 0.5001, 0.3343, 0.554], ["Ga", 0.6665, 0.667, 0.5542], ["Ga", 0.8341, 0.0003, 0.5538], ["Ga", 0.6673, 0.1677, 0.5539], ["Ga", 0.8331, 0.501, 0.5534], ["Ga", 0.9989, 0.8341, 0.5538], ["Ga", 0.0006, 0.333, 0.5534], ["N", 0.0, 0.5, 0.5397], ["N", 0.1667, 0.8333, 0.5397], ["N", 0.0, 0.0, 0.5397], ["N", 0.1667, 0.3333, 0.5397], ["N", 0.3333, 0.6667, 0.5397], ["N", 0.3333, 0.1667, 0.5397], ["N", 0.5, 0.5, 0.5397], ["N", 0.6667, 0.8333, 0.5397], ["N", 0.5, 0.0, 0.5397], ["N", 0.6667, 0.3333, 0.5397], ["N", 0.8333, 0.6667, 0.5397], ["N", 0.8333, 0.1667, 0.5397], ["Ga", 0.0, 0.5, 0.4971], ["Ga", 0.1667, 0.8333, 0.4971], ["Ga", 0.0, 0.0, 0.4971], ["Ga", 0.1667, 0.3333, 0.4971], ["Ga", 0.3333, 0.6667, 0.4971], ["Ga", 0.3333, 0.1667, 0.4971], ["Ga", 0.5, 0.5, 0.4971], ["Ga", 0.6667, 0.8333, 0.4971], ["Ga", 0.5, 0.0, 0.4971], ["Ga", 0.6667, 0.3333, 0.4971], ["Ga", 0.8333, 0.6667, 0.4971], ["Ga", 0.8333, 0.1667, 0.4971], ["N", 0.1667, 0.6667, 0.4832], ["N", 0.3333, 1.0, 0.4832], ["N", 0.1667, 0.1667, 0.4832], ["N", 0.3333, 0.5, 0.4832], ["N", 0.5, 0.8333, 0.4832], ["N", 0.5, 0.3333, 0.4832], ["N", 0.6667, 0.6667, 0.4832], ["N", 0.8333, 1.0, 0.4832], ["N", 0.6667, 0.1667, 0.4832], ["N", 0.8333, 0.5, 0.4832], ["N", 0.0, 0.8333, 0.4832], ["N", 1.0, 0.3333, 0.4832], ["Ga", 0.1667, 0.6667, 0.4406], ["Ga", 0.3333, 1.0, 0.4406], ["Ga", 0.1667, 0.1667, 0.4406], ["Ga", 0.3333, 0.5, 0.4406], ["Ga", 0.5, 0.8333, 0.4406], ["Ga", 0.5, 0.3333, 0.4406], ["Ga", 0.6667, 0.6667, 0.4406], ["Ga", 0.8333, 1.0, 0.4406], ["Ga", 0.6667, 0.1667, 0.4406], ["Ga", 0.8333, 0.5, 0.4406], ["Ga", 0.0, 0.8333, 0.4406], ["Ga", 1.0, 0.3333, 0.4406], ["N", 0.0, 0.5, 0.4267], ["N", 0.1667, 0.8333, 0.4267], ["N", 0.0, 0.0, 0.4267], ["N", 0.1667, 0.3333, 0.4267], ["N", 0.3333, 0.6667, 0.4267], ["N", 0.3333, 0.1667, 0.4267], ["N", 0.5, 0.5, 0.4267], ["N", 0.6667, 0.8333, 0.4267], ["N", 0.5, 0.0, 0.4267], ["N", 0.6667, 0.3333, 0.4267], ["N", 0.8333, 0.6667, 0.4267], ["N", 0.8333, 0.1667, 0.4267], ["Ga", 0.0, 0.5, 0.3842], ["Ga", 0.1667, 0.8333, 0.3842], ["Ga", 0.0, 0.0, 0.3842], ["Ga", 0.1667, 0.3333, 0.3842], ["Ga", 0.3333, 0.6667, 0.3842], ["Ga", 0.3333, 0.1667, 0.3842], ["Ga", 0.5, 0.5, 0.3842], ["Ga", 0.6667, 0.8333, 0.3842], ["Ga", 0.5, 0.0, 0.3842], ["Ga", 0.6667, 0.3333, 0.3842], ["Ga", 0.8333, 0.6667, 0.3842], ["Ga", 0.8333, 0.1667, 0.3842], ["N", 0.1667, 0.6667, 0.3702], ["N", 0.3333, 1.0, 0.3702], ["N", 0.1667, 0.1667, 0.3702], ["N", 0.3333, 0.5, 0.3702], ["N", 0.5, 0.8333, 0.3702], ["N", 0.5, 0.3333, 0.3702], ["N", 0.6667, 0.6667, 0.3702], ["N", 0.8333, 1.0, 0.3702], ["N", 0.6667, 0.1667, 0.3702], ["N", 0.8333, 0.5, 0.3702], ["N", 0.0, 0.8333, 0.3702], ["N", 1.0, 0.3333, 0.3702], ["H", 0.3333, 1.0, 0.3481], ["H", 0.1667, 0.1667, 0.3481], ["H", 0.3333, 0.5, 0.3481], ["H", 0.5, 0.8333, 0.3481], ["H", 0.6667, 0.6667, 0.3481], ["H", 0.6667, 0.1667, 0.3481], ["H", 0.8333, 0.5, 0.3481], ["H", 0.0, 0.8333, 0.3481], ["H", 1.0, 0.3333, 0.3481], ["Ga", 0.9984, 0.4959, 0.0002], ["Ga", 0.1643, 0.8292, 0.9984], ["Ga", 0.9991, 0.999, 0.0004], ["Ga", 0.1633, 0.328, 0.9999], ["Ga", 0.3294, 0.6607, 0.0002], ["Ga", 0.3317, 0.1642, 0.0], ["Ga", 0.5008, 0.4983, 0.0016], ["Ga", 0.6653, 0.8304, 0.002], ["Ga", 0.4994, 0.9965, 0.9989], ["Ga", 0.6641, 0.3266, 0.9995], ["Ga", 0.8309, 0.6634, 0.9997], ["Ga", 0.8312, 0.1627, 0.0007], ["N", 0.1653, 0.6654, 0.0142], ["N", 0.3326, 0.9971, 0.0128], ["N", 0.1656, 0.1637, 0.0142], ["N", 0.3306, 0.494, 0.014], ["N", 0.4975, 0.8299, 0.0138], ["N", 0.499, 0.3296, 0.0136], ["N", 0.6666, 0.6652, 0.0149], ["N", 0.8326, 0.9973, 0.0145], ["N", 0.6648, 0.1611, 0.0142], ["N", 0.8293, 0.4956, 0.0132], ["N", 0.9989, 0.8316, 0.0131], ["N", 0.998, 0.3275, 0.0144], ["Ga", 0.1666, 0.667, 0.0562], ["Ga", 0.3332, 0.9992, 0.0557], ["Ga", 0.1666, 0.1667, 0.0564], ["Ga", 0.3326, 0.4992, 0.0564], ["Ga", 0.4993, 0.8332, 0.0563], ["Ga", 0.5, 0.3326, 0.0563], ["Ga", 0.6671, 0.6667, 0.0569], ["Ga", 0.8336, 0.0002, 0.0567], ["Ga", 0.6663, 0.1657, 0.0564], ["Ga", 0.8327, 0.4994, 0.0559], ["Ga", 0.0002, 0.8331, 0.0559], ["Ga", 1.0, 0.3327, 0.0564], ["N", 0.0, 0.5, 0.0704], ["N", 0.1667, 0.8333, 0.0704], ["N", 0.0, 0.0, 0.0704], ["N", 0.1667, 0.3333, 0.0704], ["N", 0.3333, 0.6667, 0.0704], ["N", 0.3333, 0.1667, 0.0704], ["N", 0.5, 0.5, 0.0704], ["N", 0.6667, 0.8333, 0.0704], ["N", 0.5, 0.0, 0.0704], ["N", 0.6667, 0.3333, 0.0704], ["N", 0.8333, 0.6667, 0.0704], ["N", 0.8333, 0.1667, 0.0704], ["Ga", 0.0, 0.5, 0.1129], ["Ga", 0.1667, 0.8333, 0.1129], ["Ga", 0.0, 0.0, 0.1129], ["Ga", 0.1667, 0.3333, 0.1129], ["Ga", 0.3333, 0.6667, 0.1129], ["Ga", 0.3333, 0.1667, 0.1129], ["Ga", 0.5, 0.5, 0.1129], ["Ga", 0.6667, 0.8333, 0.1129], ["Ga", 0.5, 0.0, 0.1129], ["Ga", 0.6667, 0.3333, 0.1129], ["Ga", 0.8333, 0.6667, 0.1129], ["Ga", 0.8333, 0.1667, 0.1129], ["N", 0.1667, 0.6667, 0.1269], ["N", 0.3333, 1.0, 0.1269], ["N", 0.1667, 0.1667, 0.1269], ["N", 0.3333, 0.5, 0.1269], ["N", 0.5, 0.8333, 0.1269], ["N", 0.5, 0.3333, 0.1269], ["N", 0.6667, 0.6667, 0.1269], ["N", 0.8333, 1.0, 0.1269], ["N", 0.6667, 0.1667, 0.1269], ["N", 0.8333, 0.5, 0.1269], ["N", 0.0, 0.8333, 0.1269], ["N", 1.0, 0.3333, 0.1269], ["Ga", 0.1667, 0.6667, 0.1694], ["Ga", 0.3333, 1.0, 0.1694], ["Ga", 0.1667, 0.1667, 0.1694], ["Ga", 0.3333, 0.5, 0.1694], ["Ga", 0.5, 0.8333, 0.1694], ["Ga", 0.5, 0.3333, 0.1694], ["Ga", 0.6667, 0.6667, 0.1694], ["Ga", 0.8333, 1.0, 0.1694], ["Ga", 0.6667, 0.1667, 0.1694], ["Ga", 0.8333, 0.5, 0.1694], ["Ga", 0.0, 0.8333, 0.1694], ["Ga", 1.0, 0.3333, 0.1694], ["N", 0.0, 0.5, 0.1833], ["N", 0.1667, 0.8333, 0.1833], ["N", 0.0, 0.0, 0.1833], ["N", 0.1667, 0.3333, 0.1833], ["N", 0.3333, 0.6667, 0.1833], ["N", 0.3333, 0.1667, 0.1833], ["N", 0.5, 0.5, 0.1833], ["N", 0.6667, 0.8333, 0.1833], ["N", 0.5, 0.0, 0.1833], ["N", 0.6667, 0.3333, 0.1833], ["N", 0.8333, 0.6667, 0.1833], ["N", 0.8333, 0.1667, 0.1833], ["Ga", 0.0, 0.5, 0.2259], ["Ga", 0.1667, 0.8333, 0.2259], ["Ga", 0.0, 0.0, 0.2259], ["Ga", 0.1667, 0.3333, 0.2259], ["Ga", 0.3333, 0.6667, 0.2259], ["Ga", 0.3333, 0.1667, 0.2259], ["Ga", 0.5, 0.5, 0.2259], ["Ga", 0.6667, 0.8333, 0.2259], ["Ga", 0.5, 0.0, 0.2259], ["Ga", 0.6667, 0.3333, 0.2259], ["Ga", 0.8333, 0.6667, 0.2259], ["Ga", 0.8333, 0.1667, 0.2259], ["N", 0.1667, 0.6667, 0.2398], ["N", 0.3333, 1.0, 0.2398], ["N", 0.1667, 0.1667, 0.2398], ["N", 0.3333, 0.5, 0.2398], ["N", 0.5, 0.8333, 0.2398], ["N", 0.5, 0.3333, 0.2398], ["N", 0.6667, 0.6667, 0.2398], ["N", 0.8333, 1.0, 0.2398], ["N", 0.6667, 0.1667, 0.2398], ["N", 0.8333, 0.5, 0.2398], ["N", 0.0, 0.8333, 0.2398], ["N", 1.0, 0.3333, 0.2398], ["H", 0.3333, 1.0, 0.262], ["H", 0.1667, 0.1667, 0.262], ["H", 0.3333, 0.5, 0.262], ["H", 0.5, 0.8333, 0.262], ["H", 0.6667, 0.6667, 0.262], ["H", 0.6667, 0.1667, 0.262], ["H", 0.8333, 0.5, 0.262], ["H", 0.0, 0.8333, 0.262], ["H", 1.0, 0.3333, 0.262], ["O", 0.5054, 0.6555, 0.9168], ["O", 0.3303, 0.809, 0.7042], ["Mg", 0.9934, 0.804, 0.9332], ["O", 0.3231, 0.6749, 0.6494], ["Mg", 0.1582, 0.6477, 0.9415], ["O", 0.6399, 0.2767, 0.9608], ["O", 0.7029, 0.0113, 0.7051], ["Mg", 0.4666, 0.0544, 0.865], ["O", 0.1196, 0.496, 0.9086], ["O", 0.8188, 0.0471, 0.7637], ["Ta", 0.1757, 0.3401, 0.7259], ["O", 0.2361, 0.6368, 0.7537], ["O", 0.0443, 0.9133, 0.8184], ["Mg", 0.4951, 0.6676, 0.8259], ["Ta", 0.2952, 0.7825, 0.7789], ["Mg", 0.8322, 0.1972, 0.7316], ["O", 0.6722, 0.5276, 0.7577], ["O", 0.5885, 0.5521, 0.8436], ["O", 0.1556, 0.1654, 0.8614], ["Mg", 0.9644, 0.5797, 0.8287], ["O", 0.0033, 0.0105, 0.6525], ["Mg", 0.4852, 0.8107, 0.9375], ["O", 0.6582, 0.1597, 0.8553], ["O", 0.8375, 0.6517, 0.8099], ["O", 0.9931, 0.0165, 0.9595], ["O", 0.4795, 0.979, 0.6498], ["O", 0.3726, 0.8536, 0.8573], ["Mg", 0.1248, 0.6289, 0.7176], ["O", 0.0227, 0.3281, 0.754], ["O", 0.6876, 0.8403, 0.8131], ["O", 0.9894, 0.1421, 0.9119], ["O", 0.2052, 0.8789, 0.7617], ["O", 0.4343, 0.7765, 0.8025], ["O", 0.1722, 0.3449, 0.6499], ["Mg", 0.0387, 0.4907, 0.7748], ["O", 0.1167, 0.1574, 0.7459], ["O", 0.6894, 0.4892, 0.6994], ["O", 0.2943, 0.3232, 0.6978], ["O", 0.1604, 0.4768, 0.7014], ["O", 0.8322, 0.4375, 0.8569], ["Ta", 0.8294, 0.015, 0.6768], ["O", 0.9835, 0.8896, 0.7546], ["Mg", 0.003, 0.8445, 0.6766], ["Mg", 0.0111, 0.3414, 0.6706], ["O", 0.3513, 0.1936, 0.6502], ["O", 0.9982, 0.6686, 0.6928], ["O", 0.5132, 0.5141, 0.9618], ["Mg", 0.3736, 0.3163, 0.7761], ["O", 0.9417, 0.2923, 0.8683], ["Ta", 0.8138, 0.2555, 0.8335], ["O", 0.5006, 0.989, 0.958], ["Mg", 0.3183, 0.973, 0.9341], ["O", 0.3144, 0.7857, 0.9136], ["Mg", 0.6602, 0.6858, 0.6757], ["Mg", 0.0073, 0.1747, 0.7819], ["O", 0.163, 0.3161, 0.9588], ["Mg", 0.9957, 0.3284, 0.9401], ["Ta", 0.2816, 0.6915, 0.8766], ["Ta", 0.6392, 0.9353, 0.7851], ["O", 0.9318, 0.1621, 0.8249], ["O", 0.33, 0.651, 0.9606], ["Mg", 0.5199, 0.5972, 0.7456], ["O", 0.3277, 0.4319, 0.7504], ["Mg", 0.4799, 0.5124, 0.8826], ["O", 0.6984, 0.2743, 0.7476], ["Ta", 0.1874, 0.1689, 0.9324], ["O", 0.2047, 0.2095, 0.8003], ["Mg", 0.3425, 0.5155, 0.675], ["Ta", 0.9464, 0.4791, 0.8915], ["Ta", 0.767, 0.4568, 0.7353], ["Ta", 0.1754, 0.021, 0.741], ["Mg", 0.5228, 0.8341, 0.7181], ["O", 0.6776, 0.1141, 0.8011], ["O", 0.8506, 0.1623, 0.6496], ["O", 0.6392, 0.5167, 0.906], ["Ta", 0.852, 0.5114, 0.6717], ["O", 0.1674, 0.8386, 0.649], ["O", 0.0981, 0.6123, 0.861], ["O", 0.968, 0.6344, 0.9104], ["O", 0.1227, 0.6826, 0.8006], ["Ta", 0.6476, 0.1616, 0.9323], ["O", 0.8196, 0.3142, 0.9155], ["Mg", 0.8224, 0.8964, 0.7393], ["O", 0.9805, 0.1826, 0.6991], ["O", 0.6741, 0.841, 0.961], ["Ta", 0.3211, 0.8316, 0.6649], ["O", 0.6817, 0.0037, 0.9162], ["O", 0.3751, 0.599, 0.862], ["O", 0.8617, 0.9503, 0.8636], ["O", 0.6803, 0.3732, 0.6495], ["O", 0.1648, 0.9994, 0.7013], ["O", 0.4815, 0.9494, 0.7635], ["O", 0.4929, 0.1095, 0.9084], ["O", 0.8183, 0.8256, 0.9178], ["Ta", 0.6587, 0.6357, 0.9342], ["O", 0.5044, 0.654, 0.7033], ["Mg", 0.1839, 0.1731, 0.6693], ["O", 0.9757, 0.4794, 0.6477], ["Mg", 0.0037, 0.7611, 0.7805], ["O", 0.8257, 0.15, 0.9596], ["O", 0.1585, 0.0025, 0.9149], ["O", 0.5067, 0.5205, 0.6517], ["O", 0.8182, 0.6714, 0.9599], ["O", 0.5011, 0.551, 0.7915], ["Mg", 0.3384, 0.4917, 0.9408], ["Mg", 0.5374, 0.1577, 0.7747], ["Mg", 0.5065, 0.3547, 0.6696], ["O", 0.8389, 0.8607, 0.6972], ["O", 0.8366, 0.6703, 0.6516], ["O", 0.3541, 0.0833, 0.8347], ["O", 0.3615, 0.1526, 0.7553], ["O", 0.6959, 0.8613, 0.6508], ["O", 0.8994, 0.4041, 0.8053], ["O", 0.6184, 0.8036, 0.7526], ["Mg", 0.8433, 0.8283, 0.8305], ["O", 0.9504, 0.5735, 0.75], ["O", 0.1572, 0.8201, 0.9582], ["Ta", 0.8222, 0.9824, 0.9356], ["O", 0.8605, 0.3903, 0.7015], ["Ta", 0.1944, 0.0857, 0.8286], ["Ta", 0.9744, 0.1358, 0.8673], ["Ta", 0.6355, 0.5136, 0.8067], ["O", 0.0137, 0.4858, 0.962], ["O", 0.3095, 0.3303, 0.9118], ["O", 0.3055, 0.1504, 0.9599], ["O", 0.5472, 0.3235, 0.7995]]}, "definitions": "The barrier for holes is the channel's valence edge less the insulator's, and that for electrons is the insulator's conduction edge less the channel's. By our own rule, the glass's valence edge passes over one filled level for every 20 anions, which in oxides usually puts it 0.2 to 0.7 eV under the highest, and with nitrogen can put it further. Its conduction edge passes over up to as many empty levels that are spread over fewer than ten atoms.", "run_times": ["r²SCAN and HSE06 on the channel's crystal (4 atoms): 11 s on 16 vCPUs (Intel Xeon).", "melt, quench and vibrations of the glass with PET-MAD, 6 runs (117 atoms): 2,294 to 2,632 s each on 4 vCPUs (AMD EPYC).", "r²SCAN relaxation of the glass in the DFT code, 6 runs (117 atoms): 145 to 915 s each on 16 vCPUs (AMD EPYC, Intel Xeon).", "levels of the glass in the DFT code, once with HSE06 and twice with dielectric-dependent PBE0, 6 runs (117 atoms): 263 to 670 s each on 16 vCPUs (AMD EPYC, Intel Xeon).", "melt and quench of the insulator on the channel with PET-MAD, 10 runs (294 atoms): 1,460 to 2,778 s each on 16 vCPUs (AMD EPYC).", "r²SCAN relaxation of the stack in the DFT code, 10 runs (384 atoms): 321 to 833 s each on 16 vCPUs (AMD EPYC, Intel Xeon)."]}